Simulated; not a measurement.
{"formula": "LiPb2PdO6", "space_group": "P2_1/c", "property": "plasma frequency and Fermi velocity", "method": {"name": "r²SCAN", "program": "The DFT code and BoltzTraP2 26.3.1", "known_error": "In our tests on 28 metals, its plasma frequencies missed the measured ones by 13% in the median and were mostly too high, most of all in the magnets Fe and FeSn, at 1.7 and 2.6 times the measured."}, "notes": ["BoltzTraP2 interpolated the bands from 660 irreducible k-points. The sums over the Fermi surface are at 300 K, without spin–orbit coupling. The plasma frequency is Drude's, unscreened. All electrons are taken to have one mean free path λ, which isn't calculated. Correlations that make electrons heavier are left out."], "values": {"plasma_frequency_eV": 2.1, "rms_fermi_velocity_1e5_m_per_s": 2.55, "resistivity_times_mean_free_path_1e-16_ohm_m2": 31.7, "lowest_plasma_frequency_eV": 1.63, "highest_plasma_frequency_eV": 2.47, "resistivity_times_mean_free_path_along_best_axis_1e-16_ohm_m2": 23.9, "resistivity_times_mean_free_path_along_worst_axis_1e-16_ohm_m2": 45.0}, "structure": {"cell": {"a": 5.353, "b": 5.536, "c": 9.498, "beta": 122.56}, "sites": [["Li", "2a", 0, 0, 0], ["Pb", "4e", 0.2124, 0.0575, 0.7414], ["Pd", "2d", 0.5, 0, 0.5], ["O", "4e", 0.1478, 0.1988, 0.4396], ["O", "4e", 0.2294, 0.7149, 0.4209], ["O", "4e", 0.4021, 0.0664, 0.2688]], "relaxed_in": "r²SCAN", "starting_structure": "a calculated one from the Alexandria database"}, "ground_state": {"method": "r²SCAN", "program": "dft", "energy_above_hull_meV_per_atom": 37, "magnetic_order": "none"}, "notes_on_the_results": {"notes": ["The plasma frequency is 2.47 eV along b, 2.12 at 15° from [10−1] and 1.63 at 21° from [101], with a root mean square of 2.10. On their own k-mesh, these sums have 0.31 states per eV and atom at the Fermi level.", "The resistivity times λ is 23.9 × 10⁻¹⁶ Ω m² along b, 32.7 at 12° from a and 45.0 at 12° from the normal to the ab plane, with a harmonic mean of 31.7."]}, "run_times": {"this_property": ["r²SCAN single point with band energies, 5 runs (20 atoms, 200 k-points): from 19 s (bands at 100 k-points) to 48 s (bands at 320 k-points) on 16 vCPUs (Intel Xeon), summing to 2.9 min.", "BoltzTraP2, band interpolation and Boltzmann transport, 3 runs (20 atoms, 4 bands): from 2 s (100 irreducible k-points) to 3 s (660 irreducible k-points) on 4 vCPUs, summing to 7 s.", "Together these used 46 vCPU-minutes."]}}